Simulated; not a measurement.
{"formula": "Rb3Cu2NiBr8", "space_group": "P2_1/m", "property": "relaxed structure and formation energy", "method": {"name": "r²SCAN+U+rVV10 (U = 2.4 eV on Ni)", "program": "dft", "known_error": "On oxides and halides with a U in our tests, it missed measured formation enthalpies by 0.03 eV per atom and volumes by 2% on average. Its competing phases and elements may have used any of our builds. Put on one zero, their energies agreed within 0.13 meV per atom in nine of ten, but about one magnetic run in fifty ended in another state."}, "notes": ["A learned potential took the relaxation's first steps, and DFT finished it. No distortion of lower symmetry was looked for, except any that an order of spins or orbitals brings, so the crystal may be unstable against one.", "The hull is built from a list of measured and predicted phases of these elements, in the same method. Most of those were relaxed by a learned potential and then loosely by DFT, which in a few left the potential's cell as it was.", "The energies of the metals with a U, and of O₂, F₂ and Cl₂, each have a shift that is fitted to measured formation enthalpies.", "The states at the Fermi level are averaged over about 0.1 eV.", "A label such as Rb1 counts that element's sites, in the structure's order.", "The formation energy is relative to bcc Rb, fcc Cu, Ni's fitted energy and solid Br₂.", "Our list of phases has no other structure of this formula, so none was compared.", "r²SCAN binds monovalent Cu in halides too weakly against divalent Cu and the metal, by 0.3 to 0.5 eV for each Cu atom in our tests against measurement. So it makes the real CuCl, CuBr and CuI unstable, and halides with less Cu too stable.", "r²SCAN+U+rVV10 can choose the wrong magnetic order, or give one to a crystal that really has none."], "caution": "Some of these results are doubtful; see the notes after them.", "structure": {"cell": {"a": 9.241, "b": 7.278, "c": 12.721, "beta": 91.41}, "sites": [["Rb", "2e", 0.0117, 0.25, 0.2638], ["Rb", "2e", 0.3655, 0.25, 0.9193], ["Rb", "2e", 0.6277, 0.25, 0.595], ["Cu", "2e", 0.2107, 0.25, 0.5848], ["Cu", "2e", 0.7905, 0.25, 0.9212], ["Ni", "2e", 0.5043, 0.25, 0.251], ["Br", "2e", 0.0162, 0.25, 0.8498], ["Br", "2e", 0.3474, 0.25, 0.4103], ["Br", "2e", 0.6876, 0.25, 0.0887], ["Br", "2e", 0.9709, 0.25, 0.5359], ["Br", "4f", 0.3198, 0.5086, 0.6727], ["Br", "4f", 0.3404, 0.0131, 0.1644]], "relaxed_in": "r²SCAN+U+rVV10 (U = 2.4 eV on Ni)", "before_relaxation": {"source": "a calculated one from the Alexandria database", "space_group": "P-3m1", "cell": {"a": 7.389, "c": 9.563}, "sites": [["Rb", "1a", 0, 0, 0], ["Rb", "2d", "1/3", "2/3", 0.3627], ["Cu", "2d", "1/3", "2/3", 0.7695], ["Ni", "1b", 0, 0, 0.5], ["Br", "2d", "1/3", "2/3", 0.0113], ["Br", "6i", 0.1581, 0.8419, 0.6619]]}}, "values": {"formation_energy_eV_per_atom": -1.095, "energy_above_hull_meV_per_atom": 58, "band_gap_eV": 0.0, "states_at_fermi_level_per_eV_per_atom": 0.3, "unenhanced_sommerfeld_coefficient_mJ_per_K2_per_mol_of_atoms": 0.71, "density_g_per_cm3": 4.2, "volume_Å3_per_atom": 30.55, "magnetic_order": "ferromagnetic", "kind_of_order_is_decided_in_this_method": false, "net_moment_μB_per_formula_unit": 1.0, "dimensions_of_bonding": 3, "is_polar": false, "nearest_neighbours_Å": {"Cu–Br": 2.29, "Ni–Br": 2.52, "Rb–Br": 3.28}, "neighbours": {"Rb1": "9 Br at 3.49 to 3.92 Å [2 more Br at 4.44 Å]", "Rb2": "10 Br at 3.33 to 3.67 Å", "Rb3": "10 Br at 3.28 to 3.87 Å and 1 Cu at 3.85 Å", "Cu1 and Cu2": "4 Br at 2.29 to 2.58 Å [CuBr₄, with angles of 100 to 139°]", "Ni": "6 Br at 2.52 to 2.70 Å [NiBr₆ octahedron, angles 83 to 94°]", "Br1": "1 Cu at 2.29 Å and 3 Rb (1 at 3.33 and 2 at 3.92 Å)", "Br2, Br3, Br5 and Br6": "1 Ni at 2.52 to 2.70 Å, 1 Cu at 2.36 to 2.58 Å (Ni–Br–Cu 165 to 174°) and 4 Rb at 3.45 to 3.87 Å", "Br4": "1 Cu at 2.29 Å and 2 Rb at 3.28 and 3.49 Å"}, "lowest_mixture_of_other_formulas": [{"formula": "Rb3Cu3Br8", "space_group": "C2/c", "share_of_atoms": 0.444, "formation_energy_eV_per_atom": -1.102, "structure_is_by_analogy": true}, {"formula": "RbNiBr3", "space_group": "P6_3/mmc", "share_of_atoms": 0.357, "formation_energy_eV_per_atom": -1.217, "structure_is_from": "the Materials Project"}, {"formula": "Rb2CuBr3", "space_group": "Pnma", "share_of_atoms": 0.143, "formation_energy_eV_per_atom": -1.446, "structure_is_from": "the Materials Project"}, {"formula": "Cu3Br4", "space_group": "P-43m", "share_of_atoms": 0.056, "formation_energy_eV_per_atom": -0.405, "structure_is_from": "OQMD"}], "energy_above_that_mixture_meV_per_atom": 58}, "notes_on_the_results": {"notes": ["The crystal's relaxation began in space group P-3m1 with 14 atoms in the primitive cell, and didn't keep that symmetry.", "Through its 4 Br, each Cu shares corners with 3 Ni. Through its 6 Br, Ni shares corners with 6 Cu. That count leaves out Rb.", "The magnetic order is undecided, since the lowest states are too close to rank with confidence.", "Occupations of the d shells' natural orbitals, out of 1 for each spin, with U = 2.4 eV on Ni: Ni, majority 1.00 × 3, 0.99 × 2 and minority 1.00 × 3, 0.23, 0.21.", "The electrons with a U may settle in several states, and this is the lowest that a search found in this cell.", "Its Fermi level lies about 0.2 eV below a gap of about 1.1 eV, with 2 holes between them for every 28 atoms.", "The crystal comes out as a metal with its U, which suits insulators: a U favours moments, and an order of charges or orbitals that would open a gap can be missed."]}, "run_times": {"relaxation_and_ground_state": ["The learned potential PET-OMat, first guess at the structure, which DFT may not use (14 atoms): 10 s on 4 vCPUs (Intel Xeon).", "r²SCAN+U+rVV10 single point, 9 runs (14 atoms): from 12 s (48 k-points, light settings) to 34 s (24 k-points, spin-polarised) on 4 vCPUs (Intel Xeon), summing to 3.7 min.", "r²SCAN+U+rVV10 single point, 18 runs (spin-polarised): from 8 s (14 atoms, 4×4×4 k-mesh, light settings) to 5.3 min (56 atoms, 72 k-points) on 16 vCPUs (Intel Xeon), summing to 20 min.", "r²SCAN+U+rVV10 search for the lowest filling of the orbitals, 2 runs (14 atoms, 9 k-points, spin-polarised, light settings): 36 s to 2.3 min each on 4 vCPUs (Intel Xeon).", "r²SCAN+U+rVV10 search for the lowest filling of the orbitals (56 atoms, 4 k-points, spin-polarised, light settings): 1.7 min on 16 vCPUs (Intel Xeon).", "r²SCAN+U+rVV10 relaxation, 4 runs (spin-polarised): from 29 s (14 atoms, 100 k-points, 5 steps) to 3.5 min (56 atoms, 24 k-points, 8 steps) on 16 vCPUs (Intel Xeon), summing to 5.5 min.", "r²SCAN+U+rVV10 single point with band energies, 3 runs (28 atoms, 120 k-points, spin-polarised): from 1.8 min (bands at 20 k-points) to 6.8 min (bands at 113 k-points) on 16 vCPUs (Intel Xeon), summing to 12 min.", "Together these used 11 vCPU-hours."]}}